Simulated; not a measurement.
{"material": "amorphous Si₆₉N₃₁ at 2.514 g/cm³", "family": "covalent amorphous films", "design": {"base": "Si", "second": "N", "second_percent": 31, "third": null, "third_percent": 0, "fourth": null, "fourth_percent": 0, "packing": 96}, "nominal_atomic_percent": {"N": 31.0, "Si": 69.0}, "method": "One cell of this glass, which learned potentials quenched from the melt and DFT then relaxed. One cell's values scatter about the glass's. Springs hindered gas molecules from forming while it was hot, and where there is Si they also hinder any O from bonding to C or H. The density is an input. So fast a quench leaves far more dangling bonds than a real film has, and the composition may really crystallise or unmix. VASP then calculated the cells in r²SCAN+rVV10 at one k-point, without spin. A cell counts as relaxed if no force is over 0.15 eV/Å. A learned potential proposes how the ions follow a strain or a field, and directions in which it slides are pinned. That can leave one cell's modulus a fifth too high. The moduli are Voigt's averages, an upper bound. Neighbours are counted within 0.4 Å of the sum of their covalent radii but not across four-membered rings, and their means are over the atoms other than hydrogen. The mean bond length averages each kind of bond's median, and leaves out bonds to hydrogen. The formation energy is from the elements' crystals and molecules, whose runs had their own cutoff and k-meshes, with no correction. The electrons' responses are plain r²SCAN's. The spectrum is of independent electrons on a finer mesh, with the empty bands raised by HSE06's shift. The index is at 633 nm, from ε∞ in a finite field, with that spectrum's dispersion. A defect's absorption can pull a cell's index below √ε∞.", "check_against_measurements": {"summary": "Against measurements on deposited films, at their measured densities, this method's mean error, and its root-mean-square error in a change, were: Young's modulus 15% high and 31% (9 cases, and 4 with no value); index 31% high and 76% (10 cases, and 7 with no value); dielectric constant κ 4% low and 23% (13 cases, and 1 with no value). Over amorphous materials of all sorts, they were 1% high and 2% for 50 bond lengths, and 1% high and 13% for 53 coordination numbers. The index did no better than predicting no change. No formation energy or thermal conductivity was compared.", "properties": {"Young's modulus": {"bar": "missed, with an error in a change of 31%, against a bar of 22% and 143% for predicting no change", "least_change_taken_as_resolved": "37%"}, "dielectric constant κ": {"bar": "missed, with an error in a change of 23%, against a bar of 15% and 40% for predicting no change", "least_change_taken_as_resolved": "27%"}, "mean bond length": {"bar": "missed, with an error in a change of 2.7% among films, against a bar of 2% and 22% for predicting no change", "least_change_taken_as_resolved": "4%"}, "mean coordination number": {"bar": "missed, with an error in a change of 13% (15% among films), against a bar of 10% and 69% for predicting no change", "least_change_taken_as_resolved": "17%"}}, "failed": {"refractive index": "an error in a change of 76%, against a bar of 3.5% and 18% for predicting no change"}}, "atoms_in_the_cell": {"N": 30, "Si": 67}, "density_g_per_cm3": 2.514, "youngs_modulus_gpa": 153.818, "mean_coordination": 3.649, "mean_bond_length_angstrom": 2.078, "formation_energy_ev_per_atom": -0.389, "pressure_gpa": -3.891, "bulk_modulus_gpa": 96.577, "shear_modulus_gpa": 62.297, "failures": [], "structure_from_the_learned_potential": {"cubic_cell_side_angstrom": 11.499, "positions_angstrom": {"N": [[10.293, 9.397, 8.671], [9.067, 0.511, 8.336], [0.699, 8.846, 3.653], [5.518, 2.232, 9.757], [3.347, 2.295, 11.423], [7.864, 1.256, 10.818], [10.681, 0.267, 6.158], [3.157, 10.019, 0.218], [9.96, 10.567, 3.719], [7.708, 10.87, 1.606], [1.191, 2.031, 8.76], [0.769, 1.438, 0.133], [1.23, 11.457, 4.231], [0.828, 9.319, 10.557], [10.317, 2.928, 7.48], [3.063, 0.548, 2.02], [10.193, 11.211, 10.865], [5.36, 4.423, 7.911], [1.884, 11.401, 7.068], [8.691, 9.914, 6.442], [8.417, 1.863, 5.703], [3.474, 0.164, 9.515], [5.328, 0.241, 0.23], [3.687, 2.168, 7.651], [10.198, 2.477, 10.116], [0.373, 10.602, 1.523], [9.949, 1.151, 1.925], [5.105, 9.851, 2.295], [7.846, 3.715, 9.202], [1.079, 2.26, 5.904]], "Si": [[4.988, 0.126, 4.937], [1.77, 8.681, 9.176], [10.185, 2.764, 2.664], [1.129, 4.771, 10.777], [0.61, 3.027, 7.379], [6.823, 9.391, 1.99], [7.33, 1.123, 4.43], [6.021, 6.592, 10.41], [10.114, 6.074, 9.216], [4.493, 3.243, 8.791], [1.792, 5.138, 7.05], [2.827, 0.639, 3.736], [5.335, 6.934, 3.534], [4.149, 9.571, 5.671], [1.879, 8.171, 2.569], [0.438, 2.497, 10.276], [4.289, 2.016, 6.044], [4.43, 1.202, 10.608], [2.053, 9.631, 6.882], [9.847, 7.473, 11.259], [2.197, 1.801, 1.099], [0.83, 0.555, 5.832], [10.083, 10.274, 5.457], [6.357, 3.038, 3.295], [9.346, 0.961, 9.994], [8.984, 3.258, 4.756], [3.386, 3.946, 10.772], [7.782, 8.438, 6.126], [6.905, 3.882, 1.035], [7.063, 11.415, 0.042], [8.655, 6.383, 7.188], [1.11, 6.36, 8.944], [5.609, 6.447, 5.725], [11.03, 0.399, 0.751], [4.96, 5.169, 0.508], [8.869, 10.282, 8.156], [9.584, 1.397, 6.917], [9.593, 3.662, 8.966], [8.801, 6.087, 3.435], [10.64, 9.563, 10.37], [4.24, 4.931, 6.616], [1.419, 5.809, 2.826], [7.493, 7.996, 3.741], [3.883, 5.345, 2.624], [4.083, 8.826, 3.372], [7.04, 2.715, 10.443], [6.879, 5.106, 8.568], [2.169, 2.717, 4.589], [1.092, 3.351, 2.63], [1.526, 9.559, 0.654], [4.302, 3.754, 4.507], [7.551, 7.968, 0.053], [7.335, 9.689, 9.928], [9.209, 4.648, 1.594], [0.387, 8.567, 5.406], [11.185, 5.837, 0.915], [3.532, 9.945, 10.005], [0.167, 10.417, 3.235], [7.172, 4.842, 4.568], [5.656, 8.403, 6.987], [8.821, 0.077, 2.796], [2.528, 0.976, 8.286], [5.369, 8.632, 9.311], [10.832, 8.002, 7.767], [9.934, 5.363, 5.37], [0.687, 6.165, 5.202], [4.202, 10.913, 1.272]]}}, "structure_relaxed_by_dft": {"cubic_cell_side_angstrom": 11.499, "positions_angstrom": {"N": [[10.272, 9.383, 8.668], [9.084, 0.509, 8.34], [0.628, 8.844, 3.615], [5.514, 2.272, 9.783], [3.32, 2.29, 11.406], [7.857, 1.27, 10.82], [10.717, 0.234, 6.189], [3.142, 10.037, 0.194], [9.904, 10.594, 3.716], [7.677, 10.891, 1.607], [1.265, 2.049, 8.72], [0.761, 1.419, 0.105], [1.168, 11.432, 4.206], [0.805, 9.338, 10.551], [10.375, 2.939, 7.488], [3.053, 0.54, 2.009], [10.168, 11.197, 10.867], [5.35, 4.465, 7.926], [1.92, 11.39, 7.032], [8.68, 9.917, 6.447], [8.51, 1.856, 5.722], [3.507, 0.163, 9.474], [5.316, 0.245, 0.224], [3.801, 2.142, 7.601], [10.212, 2.457, 10.093], [0.348, 10.615, 1.51], [9.915, 1.173, 1.921], [5.08, 9.827, 2.281], [7.852, 3.73, 9.22], [1.143, 2.246, 5.874]], "Si": [[4.831, 0.078, 4.976], [1.762, 8.712, 9.187], [10.18, 2.788, 2.673], [1.08, 4.764, 10.781], [0.676, 3.042, 7.337], [6.81, 9.41, 2.014], [7.294, 1.155, 4.539], [5.984, 6.597, 10.461], [10.126, 6.053, 9.254], [4.484, 3.255, 8.785], [1.822, 5.179, 7.035], [2.782, 0.568, 3.728], [5.334, 6.947, 3.524], [4.071, 9.459, 5.658], [1.837, 8.174, 2.552], [0.463, 2.469, 10.237], [4.931, 1.982, 6.245], [4.425, 1.206, 10.596], [1.985, 9.619, 6.885], [9.807, 7.454, 11.258], [2.178, 1.8, 1.1], [0.848, 0.542, 5.81], [10.067, 10.288, 5.448], [6.265, 3.017, 3.349], [9.335, 0.957, 10.0], [9.098, 3.285, 4.853], [3.342, 3.942, 10.754], [7.747, 8.458, 6.121], [6.87, 3.89, 1.068], [7.049, 11.423, 0.03], [8.706, 6.426, 7.178], [1.096, 6.384, 8.942], [5.692, 6.402, 5.689], [11.002, 0.41, 0.744], [4.907, 5.146, 0.533], [8.848, 10.291, 8.161], [9.644, 1.39, 6.939], [9.606, 3.65, 8.964], [8.795, 6.084, 3.469], [10.603, 9.546, 10.38], [4.242, 4.977, 6.599], [1.476, 5.797, 2.817], [7.48, 7.983, 3.717], [3.889, 5.32, 2.688], [4.029, 8.814, 3.358], [7.038, 2.741, 10.477], [6.879, 5.125, 8.601], [2.153, 2.665, 4.481], [1.056, 3.353, 2.58], [1.514, 9.564, 0.646], [4.249, 3.68, 4.546], [7.537, 7.977, 0.055], [7.309, 9.703, 9.924], [9.168, 4.683, 1.612], [0.369, 8.576, 5.356], [11.159, 5.88, 0.959], [3.54, 9.961, 9.991], [0.107, 10.42, 3.212], [7.234, 4.765, 4.606], [5.642, 8.383, 6.969], [8.763, 0.138, 2.819], [2.6, 0.987, 8.212], [5.359, 8.621, 9.303], [10.769, 8.001, 7.72], [10.019, 5.414, 5.37], [0.75, 6.186, 5.153], [4.19, 10.91, 1.264]]}}, "run_times": ["melt and quenches on learned NEPs in LAMMPS, and an anneal on PET-MAD-S 1.6, 6 runs (97 to 103 atoms): 3,628 to 4,454 s each on 4 vCPUs (AMD EPYC).", "r²SCAN+rVV10 relaxation in VASP, 6 runs (97 to 103 atoms): 429 to 1,290 s each on 16 vCPUs (AMD EPYC).", "r²SCAN response to a field in VASP, with no result, 2 runs: 36 to 72 s each on 16 vCPUs (AMD EPYC, Intel Xeon).", "r²SCAN+rVV10 elastic constants in VASP, 6 runs (97 to 103 atoms): 865 to 1,314 s each on 16 vCPUs (AMD EPYC).", "HSE06 levels in VASP, 4 runs (97 to 103 atoms): 86 to 1,050 s each on 16 vCPUs (AMD EPYC, Intel Xeon).", "r²SCAN optical spectrum in VASP, 4 runs (97 to 103 atoms): 401 to 845 s each on 16 vCPUs (AMD EPYC).", "r²SCAN response to a field in VASP, 2 runs (97 to 103 atoms): 1,418 to 1,563 s each on 16 vCPUs (AMD EPYC).", "r²SCAN+rVV10 force constants in VASP, 2 runs (97 to 103 atoms): 609 to 947 s each on 16 vCPUs (AMD EPYC).", "r²SCAN response to a field in VASP (again, by damped steps, as the Born charges had missed their sum rule) (97 atoms): 9,740 s on 16 vCPUs (AMD EPYC)."]}